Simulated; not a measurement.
{"formula": "Pd3Se", "space_group": "Immm", "property": "orbital make-up of the electronic states", "method": {"name": "r²SCAN, with Löwdin's projections of the states", "program": "our DFT code", "known_error": "In our tests on 61 crystals, our DFT code and VASP agreed within 0.05 eV on a centre and 1 point on a share nine times in ten, but another choice of orbitals often changes a share by 10 to 60% of itself, and typically moves a centre by 0.1 eV, or by 0.3 for an early metal's d and 0.7 for a metal's p."}, "notes": ["Our DFT code projects the states on free atoms' orbitals, made orthogonal by Löwdin's method, and our own script averages over energy, so counts and shares are approximate.", "A shell's centre is the mean energy of the middle 80% of its filled states, over all its element's atoms, and its marks are the means around their 10% and 90% points. Its count includes its share of the bonds, so a formally empty shell has one too.", "Energies are from the Fermi level, and states are counted down to −12 eV, or −17 for Se 4p. A shell may have gaps between its marks, so its centre is a mean and needn't be a level. Weight in a distant band can pull a mark far out, and the centre too.", "Densities of states are of both spins, and are converged to about 5%, except beside narrow peaks and in dips. Those at the Fermi level are averaged over about 0.1 eV, so beside a steep edge they take in its tail.", "The rest of the states lies in shells that aren't named, such as most elements' outer s, or in no orbital, as between the atoms. Most metals' empty p shells aren't projected on, so their neighbours' counts and shares take in part of that weight.", "These states are calculated without spin–orbit coupling, which would split Se 4p."], "caution": "The crystal's structure or ground state is in some doubt; see the notes after the results.", "structure": {"cell": {"a": 3.201, "b": 4.404, "c": 8.944}, "sites": [["Pd", "2a", 0, 0, 0], ["Pd", "4j", 0.5, 0, 0.2789], ["Se", "2c", 0.5, 0.5, 0]], "relaxed_in": "r²SCAN", "starting_structure": "a calculated one from the Alexandria database"}, "values": {"filled_shells": {"Pd 4d": {"electrons_per_atom": 9.3, "centre_eV": -2.56, "lower_mark_eV": -4.7, "upper_mark_eV": -0.9}, "Se 4p": {"electrons_per_atom": 4.1, "centre_eV": -5.34, "lower_mark_eV": -7.1, "upper_mark_eV": -1.1}}, "states_at_the_fermi_level_per_eV_per_atom": 0.73, "mean_states_per_eV_per_atom_in_ranges_from_the_fermi_level": {"−1.5 to 0 eV": 1.33, "−0.3 to 0 eV": 0.75, "0 to 0.3 eV": 0.58, "0 to 1.5 eV": 0.38}, "shares_at_the_fermi_level_percent": {"Pd 4d": 67, "Se 4p": 23, "the rest": 10}, "states_at_the_fermi_level_per_eV_per_atom_of_its_element": {"Pd 4d": 0.65, "Se 4p": 0.68}}, "ground_state": {"method": "r²SCAN", "program": "our DFT code", "energy_above_hull_meV_per_atom": 117, "magnetic_order": "none"}, "notes_on_the_results": {"notes": ["Within 1.5 eV of the Fermi level the density of states, per eV and atom and averaged over about 0.1 eV, is highest (2.22) at −1.15 eV. Within 1.5 eV of the Fermi level it is lowest (0.23) at +1.20 eV.", "The remaining notes are on the crystal's structure and ground state.", "Another structure of this formula, one built by analogy with a form of Pd₃S, in space group Cmcm, lies 97 meV per atom below the crystal."]}, "run_times": {"this_property": ["Our DFT code, r²SCAN single point with density of states (4 atoms, 12×12×12 k-mesh, 22×22×22 k-mesh for the density of states): 24 s on 16 vCPUs (AMD EPYC)."]}}